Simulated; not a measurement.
{"formula": "TmPd2Ge", "space_group": "Pnma", "property": "electric field gradients and quadrupole couplings", "method": {"name": "r²SCAN", "program": "our DFT code", "known_error": "In our tests on 74 crystals, 83 quadrupole couplings of various elements lay typically 10% from the measured ones, and within 25% four times in five, though small ones can be far off."}, "notes": ["The gradients are for atoms at rest. Vzz is the tensor's principal value of largest size. A coupling is the size of eQVzz/h, for the isotope's tabulated quadrupole moment Q (Stone, IAEA, INDC(NDS)-0833, 2021).", "The gradient at Pd is what is left of large parts that cancel. In our repeats of gradients over 0.3 × 10²¹ V/m² that passed our other checks, our DFT code's and VASP's sizes differed by over a quarter at 3 of 36 sites of Pd and 12 of 55 of Pt.", "In our tests on five metals of lanthanides with 4f in the core, each relaxed in both codes, our DFT code's and VASP's gradients at atoms other than the lanthanide and Pt differed by up to a quarter, and small ones and their asymmetries by more.", "Any hyperfine field from the 4f moments of Tm is left out.", "The remaining notes are on the crystal's structure and ground state.", "Tm is calculated as trivalent, with its 4f electrons held in the core, so their moment and levels are left out. Its PAW file is pslibrary's, regenerated with an added f projector that was set by agreement with VASP."], "caution": "Some of these results are doubtful; see the notes after them.", "structure": {"cell": {"a": 7.242, "b": 7.077, "c": 5.531}, "sites": [["Tm", "4c", 0.0267, 0.25, 0.1462], ["Pd", "8d", 0.1844, 0.051, 0.5848], ["Ge", "4c", 0.3802, 0.25, 0.8566]], "relaxed_in": "r²SCAN", "starting_structure": "a calculated one from the Materials Project"}, "values": {"sites": {"Tm": {"Vzz_1e21_V_per_m2": null}, "Pd": {"Vzz_1e21_V_per_m2": -5.25, "asymmetry": 0.55, "isotope": "105Pd", "quadrupole_coupling_size_MHz": 83.7, "highest_NQR_line_MHz": 23.9}, "Ge": {"Vzz_1e21_V_per_m2": 5.38, "asymmetry": 0.53, "Vzz_axis": "at 63° to its shortest bond (to Pd)", "isotope": "73Ge", "quadrupole_coupling_size_MHz": 25.5, "highest_NQR_line_MHz": 4.15}}}, "ground_state": {"method": "r²SCAN", "program": "our DFT code", "energy_above_hull_meV_per_atom": 0, "magnetic_order_without_4f_moments": "none"}, "notes_on_the_results": {"notes": ["In 10²¹ V/m², Vzz comes out as −9.34 (asymmetry 0.55) at Tm. That isn't given as a value, since the 4f electrons are frozen as a round shell, which leaves out their own gradient.", "By Löwdin's projections, Ge's p orbital along the axis of Vzz holds 0.99 electrons, and the two across it 1.07 each on average. These counts move charge from anions to cations, so they compare only between sites with like neighbours, and to about 0.03 electron. In our tests an imbalance of under 0.2 electron followed the gradient poorly.", "At Pd, a coarser mesh of k-points may change the gradient by up to a quarter, or by 0.04 × 10²¹ V/m² where it is small."]}, "run_times": {"this_property": ["Our DFT code, r²SCAN single point with electric field gradients, 2 runs (16 atoms): 14 s (300 k-points) and 26 s (672 k-points) on 16 vCPUs (AMD EPYC).", "Our DFT code, r²SCAN single point (16 atoms, 300 k-points): 26 s on 16 vCPUs (AMD EPYC).", "Together these used 18 vCPU-minutes."]}}